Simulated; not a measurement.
{"formula": "TaN", "space_group": "P-62m", "property": "dilute substitutional solute", "of": {"solute": "Zr", "on_the_site_of": "Ta"}, "method": {"name": "r²SCAN supercell, relaxed in a fixed cell and corrected for its strain", "program": "dft", "known_error": "In pure non-magnetic metals, plain r²SCAN missed 22 measured heats of solution by 0.13 eV on average and up to 0.5, 32 changes of volume by 0.6 Å³ and up to 3.8, with transition metals' the worst, and 18 bindings with a vacancy by 0.07 eV and up to 0.2, and all three heats at saturation were 0.3 to 0.7 eV too high; no compound was checked."}, "notes": ["One atom of Zr took the place of one of Ta in a supercell of 72 atoms that repeats every 10.2 Å, and the atoms were relaxed in the fixed cell. Each of two unlike sites was calculated.", "No site between the atoms was calculated. Each relaxation kept its starting symmetry, so a lower form with less would have been missed. Zero-point motion and the entropy of vibrations are left out.", "An element's sites are numbered in the order in which the structure lists them.", "The values leave out spin–orbit coupling."], "values": {"replaces": "Ta", "site": ["Ta", "2d", "1/3", "2/3", 0.5], "heat_of_solution_from_its_element_eV": -3.06, "chemical_potential_of_the_replaced_atom_for_that_heat_from_its_element_eV": -1.69, "heat_of_solution_at_saturation_eV": -0.18, "change_of_volume_Å3_per_solute_atom": 2.9}, "structure": {"cell": {"a": 5.201, "c": 2.908}, "sites": [["Ta", "1a", 0, 0, 0], ["Ta", "2d", "1/3", "2/3", 0.5], ["N", "3f", 0.3923, 0, 0]], "relaxed_in": "r²SCAN", "starting_structure": "a measured one from the Crystallography Open Database"}, "ground_state": {"method": "r²SCAN", "program": "dft", "energy_above_hull_meV_per_atom": 0, "magnetic_order": "none"}, "notes_on_the_results": {"notes": ["Its heat of solution on Ta2 is −3.06 eV, counted from ω-Zr (space group P6/mmm, lower in r²SCAN than its usual form), so dissolving it gives off heat. That is for the growth of the host that favours the solute most, with a chemical potential, counted from the element at 0 K, of −1.69 eV for Ta, in equilibrium with N₂ gas at 1000 K and 1 bar. It would be −2.60 eV on Ta1. At saturation the heat on Ta2 is −0.18 eV, with chemical potentials, counted from the elements at 0 K, of −1.58 eV for Zr and −0.39 eV for Ta, in equilibrium with solid ZrN from our own calculations. With little or no cost even then, it may dissolve far beyond the dilute limit, or form a compound that isn't listed. The other elements' sites weren't calculated, and may be cheaper.", "Relaxing moves the nearest atoms: 6 N by 0.05 Å outwards on average. By the cell's stress and the host's bulk modulus, each atom of Zr would swell the crystal by 2.9 Å³, or 25% of a mean atom's volume. The Zr has next to no moment."]}, "run_times": {"this_property": ["Choice of a supercell: 3 s on 16 vCPUs (Intel Xeon).", "r²SCAN single point, 3 runs (6 atoms, 2,592 k-points): 24 to 29 s each on 4 vCPUs (AMD EPYC), summing to 80 s.", "r²SCAN single point, 4 runs (72 atoms): from 62 s (3×3×3 k-mesh, spin-polarised) to 3.5 min (6×6×6 k-mesh) on 16 vCPUs, summing to 9.1 min.", "r²SCAN relaxation in a fixed cell, 4 runs (72 atoms, 3×3×3 k-mesh): from 42 s (4 steps) to 62 s (5 steps) on 16 vCPUs (AMD EPYC), summing to 3.4 min.", "Together these used 3.4 vCPU-hours.", "Its runs, timed or not, include those on the perfect crystal, but not any shared ones behind its elements' energies and its competing phases."]}}